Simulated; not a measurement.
{"property": "migration barrier of a dopant or an impurity", "host": "La2O3", "host_structure": "hexagonal", "guest": "Be", "defect": "interstitial Be", "charge": 2, "unpaired_electrons": 0, "choice_of_charge": "Only this charge was tried. It needn't be the stable one at a given Fermi level.", "definition": "The highest point of the lowest path that was found on which the guest can travel without end in at least one direction, counted from the defect's lowest form (a form is a relaxed local minimum), at a fixed charge and spin. As for diffusion in equilibrium, the path needn't pass through that form, though a guest that starts there has to get out of it first. The guest may take a host atom's site while that atom stays beside it (within 3.3 Å for the lowest form, unless the path has a lower one, and about 4.7 Å on the way, or 0.3 Å more in the larger cell). It leaves out the energy to form the defect, and any trapping at others.", "method": "Plane-wave PAW DFT in our DFT code, on the host's r²SCAN lattice, with the supercell fixed and all atoms free. Forms were relaxed from many starts and joined by climbing-image elastic bands, in r²SCAN at 420 eV, in 90 sites with one mean-value k-point. The search then went on from its low forms and hops in 240 sites with the Γ point. In all it took 113 relaxations and 89 bands in r²SCAN. r²SCAN's barrier is from single points on the deciding structures, at 520 eV with one mean-value k-point. HSE06's adds to each of those the change from r²SCAN to HSE06 in the 240-site cell, where both relaxed the forms and the bands. That change is first tried in 90 sites, but this defect distorts too much of so small a cell. HSE06 had no search of its own. The barrier has no spin polarisation. Single points at 420 eV, with the searches' k-points, then tested the lowest form and the highest saddle against r²SCAN's triplet and, if that lay under 2.5 eV above, against a start with opposite spins. Warnings about magnetism can come from those. A charged cell has a uniform background, and no correction, which would nearly cancel in a barrier. There is no zero-point, thermal, spin–orbit or added dispersion term.", "known_errors": "Against measured barriers of interstitials, r²SCAN missed 13 in covalent semiconductors, mostly silicon, by 0.11 eV on average (at worst 0.75 too low); 5 of H, Li and He in TiO₂, SnO₂ and In₂O₃ by 0.42 eV on average (at worst 1.15 too low); and 10 loosely measured ones, most in nitrides, by 0.43 eV on average (at worst 1.15 too low). HSE06 did about as well. None was of a halogen or in HfO₂, ZrO₂ or Al₂O₃, and a measured barrier can include trapping or be along a harder direction. The search can miss a lower form or path. A second one, with other random starts and twice the effort, moved 3 of 97 barriers by over 0.1 eV. VASP, on the same structures, came within 0.02 eV of 18 r²SCAN barriers of closed-shell defects in hosts with a gap, on average, and 0.11 at worst.", "migration_barrier_eV": {"r2SCAN": 0.75, "HSE06": 0.73}, "r2SCAN_barrier_is_for_travel": "within the (0 0 1) plane", "directions": {"about": "These are r²SCAN's as relaxed, and those by extent count from form A. Directions and planes are in the conventional cell, and stand for their equivalents, which together may span more dimensions than one path does. All but the lowest had a lighter search, and so are upper bounds.", "r2SCAN_barriers_by_extent_of_travel_eV": {"within the (0 0 1) plane": 0.75, "in all three dimensions": 1.69}}, "path": {"about": "Structures and energies here are r²SCAN's as relaxed, before the final single points, and energies count from form A. A letter stands for all of a form's copies by symmetry, and a hop may be taken either way. Up to five of the lowest forms are listed, with those on the path. Other atoms than those named may lie well off their sites.", "forms": {"A": {"r2SCAN_energy_eV": 0.0, "is": "Be between the sites. Nearest to the guest are 3 O at 1.52 to 1.56 Å."}, "B": {"r2SCAN_energy_eV": 0.3, "is": "Be 0.9 Å from a site of O. Nearest to the guest are 4 O at 1.55 to 1.75 Å."}, "C": {"r2SCAN_energy_eV": 0.5, "is": "Be between the sites. Nearest to the guest are 3 O at 1.49 to 1.56 Å."}, "D": {"r2SCAN_energy_eV": 0.58, "is": "Be between the sites. Nearest to the guest are 4 O at 1.59 to 1.69 Å."}, "E": {"r2SCAN_energy_eV": 0.59, "is": "Be between the sites. Nearest to the guest are 4 O at 1.62 to 1.72 Å."}, "F": {"r2SCAN_energy_eV": 0.67, "is": "Be between the sites. Nearest to the guest are 4 O at 1.66 to 1.68 Å."}}, "hops": [{"hop": 1, "between": ["F", "A"], "largest_moves": "O by 1.0 Å and Be by 0.8 Å", "r2SCAN_energies_along_it_eV": [0.68, 0.75, 0.41, 0.08, 0.0], "is_the_highest": true}, {"hop": 2, "between": ["A", "A"], "largest_moves": "Be by 1.3 Å", "r2SCAN_energies_along_it_eV": [0.0, 0.13, 0.33, 0.31, 0.26, 0.07, 0.0]}], "a_sequence_of_hops_that_repeats": [1, 1, 2], "at_the_highest_saddle": "Nearest to the guest are 3 O at 1.60 to 1.61 Å and 1 O at 2.05 Å."}, "r2SCAN_as_relaxed_by_sites_in_the_supercell_eV": {"90": 0.78, "240": 0.75, "90, for the larger cell's form and saddle": 0.78}, "structures": {"about": "The cells are the host's r²SCAN ones. The atoms are those within 4.5 Å of the guest, in Å from it, as r²SCAN relaxed them. The saddle needn't lie beside the lowest form.", "space_group": "P-3m1 (164)", "conventional_cell_ang": [[3.936, 0.0, 0.0], [-1.968, 3.408, 0.0], [0.0, 0.0, 6.124]], "supercell_ang": [[15.743, 0.0, 0.0], [-7.872, 13.634, 0.0], [0.0, 0.0, 18.372]], "lowest_form": ["Be 0.00 0.00 0.00", "O -0.52 -0.30 1.40", "O 0.86 -1.08 -0.71", "O -0.51 1.29 -0.71", "La -0.82 -0.47 -2.42", "La 1.43 -1.65 1.76", "La -0.72 2.06 1.76", "O -2.49 -1.44 -1.02", "La -2.63 -1.52 1.45", "O 3.24 -0.45 0.85", "O 1.23 3.03 0.85", "O 1.32 0.76 -3.22", "La 3.18 -0.38 -1.59", "La 1.26 2.95 -1.59", "O 1.52 0.88 3.13", "O 3.23 1.86 -0.93", "O 1.33 -3.74 0.78", "O -2.57 3.02 0.78", "La 3.25 1.88 1.51", "O -0.64 -2.81 3.01", "O -2.76 0.85 3.01", "O -0.63 -2.76 -3.15", "O -2.71 0.84 -3.15", "La 1.26 -3.78 -1.62", "La -2.64 2.98 -1.62"], "highest_saddle": ["Be 0.00 0.00 0.00", "O 0.89 0.87 -1.01", "O 0.79 -0.71 1.21", "O -0.81 -1.22 -0.67", "O -0.86 1.72 0.73", "La 1.02 -1.13 -2.23", "La 1.05 1.43 2.07", "La -1.15 -2.11 1.66", "La -1.08 2.28 -1.65", "O -3.13 -1.07 0.89", "O -3.10 1.27 -0.95", "O -1.29 0.08 3.24", "O -1.17 0.17 -3.28", "La -3.07 -0.99 -1.58", "O 2.72 -2.12 -0.98", "La -3.05 1.21 1.52", "La 2.78 -2.09 1.47", "O 2.80 2.40 0.92", "La 2.79 2.31 -1.53", "O 3.01 0.16 3.06", "O 2.95 0.12 -3.13", "O -1.11 -4.27 0.72"]}, "warnings_in_any_run_including_those_set_aside": {"cutoff_below_recommended": "The cutoff of 420 eV is below the recommended 500 eV.", "neb_end_point": "The last end point has a residual force of 0.14 eV/Å, so the barrier from this end point is underestimated.", "lost_moment": "An atom or the cell lost its initial magnetic moment."}, "run_times": ["a first look at one charge, with several r²SCAN relaxations side by side, in our DFT code (91 atoms): 327 s on 16 vCPUs (AMD EPYC).", "a stretch of the search, which is many r²SCAN relaxations and elastic bands, in our DFT code, 3 runs (91 to 241 atoms): 3,676 to 6,473 s each on 16 vCPUs (AMD EPYC).", "r²SCAN single point, in our DFT code, 2 runs (91 atoms): 35 to 36 s each on 16 vCPUs (AMD EPYC).", "r²SCAN single point, at the higher cutoff and on the finer mesh, in our DFT code, 2 runs (241 atoms): 146 to 171 s each on 16 vCPUs (AMD EPYC).", "relaxations in r²SCAN and then in HSE06, in our DFT code (91 atoms): 163 s on 16 vCPUs (AMD EPYC).", "elastic bands in r²SCAN and then in HSE06, with their ends' relaxations, in our DFT code (91 atoms): 560 s on 16 vCPUs (AMD EPYC).", "HSE06 single point, in our DFT code (91 atoms): 114 s on 16 vCPUs (AMD EPYC).", "r²SCAN single points that test a closed shell against spin-polarised states, in our DFT code, 3 runs (91 to 241 atoms): 93 to 397 s each on 16 vCPUs (AMD EPYC).", "relaxations in r²SCAN and then in HSE06, in the larger supercell, in our DFT code (241 atoms): 440 s on 16 vCPUs (Intel Xeon).", "elastic bands in r²SCAN and then in HSE06, with their ends' relaxations, in the larger supercell, in our DFT code (241 atoms): 2,024 s on 16 vCPUs (Intel Xeon).", "HSE06 single point, in the larger supercell, in our DFT code (241 atoms): 264 s on 16 vCPUs (Intel Xeon)."]}